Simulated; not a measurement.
{"formula": "NdOF", "space_group": "Pnma", "property": "Bader charges", "method": {"name": "r²SCAN, with Bader's analysis of the density", "program": "our DFT code", "known_error": "In our tests on ten compounds of lanthanides with 4f in the core, our DFT code's charge on the lanthanide was 0.03 to 0.08 e higher than VASP's, and no other element's differed by more."}, "notes": ["A Bader charge is not an oxidation state: in a salt it's usually smaller, and in an alloy it also counts how the atoms share the space.", "Our own script averages the atoms' charges, and gives any maximum of the density on a bond between two like atoms of a non-metal or metalloid to those atoms.", "The remaining notes are on the crystal's structure and ground state.", "Nd is calculated as trivalent, with its 4f electrons held in the core, so their moment and levels are left out. Its PAW file is pslibrary's, regenerated with an added f projector that was set by agreement with VASP.", "The gap in r²SCAN is usually too narrow, but the 4f levels that are left out, above all Pr's and Tb's, can really lie inside a wide gap, and make the real one narrower still."], "values": {"mean_charges_e": {"Nd": 2.24, "O": -1.38, "F": -0.86}, "mean_basin_volumes_Å3": {"Nd": 16.0, "O": 12.8, "F": 12.9}}, "structure": {"cell": {"a": 6.26, "b": 3.821, "c": 6.973}, "sites": [["Nd", "4c", 0.2237, 0.25, 0.1005], ["O", "4c", 0.3498, 0.25, 0.4196], ["F", "4c", 0.4783, 0.25, 0.8363]], "relaxed_in": "r²SCAN", "starting_structure": "a calculated one from the Open Quantum Materials Database"}, "ground_state": {"method": "r²SCAN", "program": "our DFT code", "energy_above_hull_meV_per_atom": 31, "magnetic_order_without_4f_moments": "none"}, "notes_on_the_results": {"notes": ["The remaining notes are on the crystal's structure and ground state.", "The crystal lies 31 meV per atom above another structure of this formula, a measured one (COD 1531113) in space group R-3m."]}, "run_times": {"this_property": ["Our DFT code, r²SCAN single point with Bader charges (12 atoms, 224 k-points): 18 s on 4 vCPUs (AMD EPYC)."]}}